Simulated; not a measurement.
{"formula": "CsGeCl3", "space_group": "R3m", "property": "large polarons", "method": {"name": "r²SCAN+rVV10, by Fröhlich's model and Feynman's solution of it, from the band masses, the Born charges and the vibrations at Γ, with the response to a field in r²SCAN", "program": "dft", "known_error": "In our tests on six simple semiconductors and halides, the electrons' coupling lay within 20% of the value that follows from measurements in five (listed by Devreese, arXiv:cond-mat/0004497) and was half of it in CuCl (whose measured phonon we took from memory), and holes, edges of d or f bands and compounds of Pb, Bi or Po weren't tested."}, "notes": ["Masses are in electron masses, at the polar phonons' energy from each band edge, and α is the Fröhlich coupling. The model leaves out short-range forces, which can trap a carrier whatever its α.", "Here k is in the reciprocal vectors of the cell that is given.", "The remaining notes are on the crystal's structure and ground state.", "The gap of a halide in r²SCAN+rVV10 is typically 25 to 35% too narrow, by our tests."], "caution": "Some of these results are doubtful; see the notes after them.", "structure": {"cell": {"a": 7.573, "c": 9.294}, "sites": [["Cs", "3a", 0, 0, 0], ["Ge", "3a", 0, 0, 0.4859], ["Cl", "9b", 0.1534, 0.8466, 0.3485]], "relaxed_in": "r²SCAN+rVV10", "starting_structure": "a calculated one from the Materials Project"}, "values": {"electron_frohlich_coupling": 3.13, "electron_polaron_binding_meV": 80, "electron_polaron_mass_m_e": 1.2, "hole_frohlich_coupling": 1.97, "hole_polaron_binding_meV": 50, "hole_polaron_mass_m_e": 0.34, "mean_longitudinal_polar_phonon_meV": 25}, "ground_state": {"method": "r²SCAN+rVV10", "program": "dft", "energy_above_hull_meV_per_atom": 0, "magnetic_order": "none"}, "notes_on_the_results": {"notes": ["ε∞ is 3.91 and ε₀ is 11.0, and 1/ε∞ − 1/ε₀, as a mean over directions, is 0.164. The longitudinal polar modes that screen most lie between 7 and 36 meV. One mean stands for them only roughly.", "Electrons, at the zone-boundary point k = (0, 0, 1.5): the conductivity mass is 0.59, and α uses ⟨√m⟩² = 0.59, over 2 bands. Summed over the polar modes, α is 3.13, and with a mean phonon of 25 meV the length √(ħ/2mω) is 16.2 Å. The polaron is bound by 80.5 meV, and its mass is 1.2. The bands' mixing, which is left out, would make the polaron heavier. By direction and band, the masses run from about 0.29 to 1.1 or more, so one mass stands for them only roughly.", "Holes, at the zone-boundary point k = (0, 0, 1.5): the conductivity mass is 0.23, and α uses ⟨√m⟩² = 0.23. Summed over the polar modes, α is 1.97, and with a mean phonon of 25 meV the length √(ħ/2mω) is 25.7 Å. The polaron is bound by 49.7 meV, and its mass is 0.34."]}, "run_times": {"this_property": ["r²SCAN+rVV10 finite-difference Γ-point phonons with their ground state (5 atoms, 108 k-points): 19 s on 16 vCPUs (AMD EPYC).", "r²SCAN DFPT permittivity and Born charges with their ground state (5 atoms, 108 k-points, 500-point k-mesh for the density and further k-points of its own for the field's response): 58 s on 4 vCPUs (AMD EPYC).", "r²SCAN+rVV10 single point with band energies (5 atoms, 54 k-points, bands at 56 k-points): 9 s on 4 vCPUs (AMD EPYC).", "Together these used 9.5 vCPU-minutes."]}}